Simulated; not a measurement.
{"formula": "CuGaS2", "space_group": "Pmn2_1", "property": "band gap", "method": {"name": "HSE06, without phonons or spin–orbit coupling, but for the values that name the coupling", "program": "dft", "known_error": "In our tests on 80 compounds of Cu or Ag, HSE06 missed the measured gap by 0.35 eV on average, and was usually too narrow."}, "notes": ["The change that spin–orbit coupling makes to the gap is from HSE06 made self-consistent with it.", "Coordinates of k are in the reciprocal axes of the conventional cell.", "The remaining notes are on the crystal's structure and ground state.", "r²SCAN puts Cu's and Ag's filled d levels too high, so such a compound's gap is typically 0.6 to 1.1 eV too narrow, and can close."], "values": {"band_gap_eV": 0.72, "gap_type": "indirect", "valence_top_at": "zone-boundary point k = (0, 0.5, 0)", "conduction_bottom_at": "Γ", "least_direct_gap_eV": 0.8, "least_direct_gap_at": "Γ", "band_gap_with_spin_orbit_eV": 0.72, "least_direct_gap_with_spin_orbit_eV": 0.8}, "measured": ["Measured on CuGaS2 (chalcopyrite, I-42d): band gap 2.43 eV (300 K).", "Measured on CuGaS2 (chalcopyrite, I-42d): band gap 2.48 eV (polycrystal, 300 K, direct, photoacoustic spectroscopy).", "Measured on CuGaS2 (chalcopyrite, I-42d): band gap 2.5 eV (298 K, direct).", "Measured on CuGaS2 (chalcopyrite, I-42d): band gap 2.5 eV.", "Measured on CuGaS2 (phase not stated): band gap 2.4 eV (approximate).", "Measured on CuGaS2 (chalcopyrite, I-42d): band gap 2.43 eV."], "structure": {"cell": {"a": 3.779, "b": 7.498, "c": 5.306}, "sites": [["Cu", "2a", 0, 0.1221, 0], ["Ga", "2a", 0, 0.6395, 0.0328], ["S", "2a", 0, 0.3724, 0.2639], ["S", "2a", 0, 0.8817, 0.2641]], "relaxed_in": "r²SCAN", "starting_structure": "a calculated one from the Alexandria database"}, "ground_state": {"method": "r²SCAN", "program": "dft", "energy_above_hull_meV_per_atom": 82, "band_gap_eV": 0.0, "magnetic_order": "none"}, "notes_on_the_results": {"notes": ["The structure was relaxed as a metal's, since r²SCAN leaves it no gap.", "The remaining notes are on the crystal's structure and ground state.", "The crystal lies 82 meV per atom above another structure of this formula, a measured one (COD 9009886) in space group I-42d."]}, "run_times": {"this_property": ["HSE06 single point with band energies, 2 runs (8 atoms, 108 k-points): 28 s (bands at 4 k-points) and 50 s (bands at 2 k-points) on 16 vCPUs.", "HSE06 single point (8 atoms, 108 k-points): 44 s on 16 vCPUs (AMD EPYC).", "r²SCAN+SOC single point with band energies (8 atoms, 200 k-points, with a search for the band edges over many further k-points): 24 s on 16 vCPUs (AMD EPYC).", "HSE06+SOC single point with band energies, 2 runs (8 atoms, 108 k-points): 3.3 min (bands at 1 k-point) and 7.3 min (bands at 4 k-points) on 16 vCPUs (AMD EPYC).", "Together these used 3.5 vCPU-hours."]}}